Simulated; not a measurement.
{"material": "amorphous SiO₂/largely crystalline HfO₂ with an oxide layer of 75% Ba and 25% W", "family": "dipole layers between amorphous silica and largely crystalline hafnia", "design": {"dopant": "W", "codopant": "Ba", "share": 75}, "added_cations_1e14_per_cm2": {"Ba": 5.44, "W": 1.81}, "method": "Learned potentials made this structure. NEP89 quenched the two films, and PET-MAD relaxed them, and then, with every mass set to 25 u, melted the middle of the stack at 5000 K, held it at 3200 K for 4.5 ps, cooled it to 1400 K in 9 ps and then to 100 K, and relaxed it. r²SCAN at 500 eV (PAW, Γ point, dipole correction) then relaxed it for up to 12 steps, towards 0.12 eV/Å. Atoms tagged 0 stayed where the potentials put them, and those tagged 2 moved as one body. The undoped stacks' and crystalline oxides' values were calculated beforehand in the DFT code, with the same PAW files. A threshold shift is the vacuum step of a blank, which is the same stack with a layer of HfO₂, less this stack's.", "check_against_measurements": "This method missed its check: for six elements, differences between mean shifts were 0.32 V off, where 0.25 was allowed and predicting no change gives 0.44. That supports a large change's direction, and not its size. The other quantities are unchecked. No measured shift was compared for Ba. No measured shift was compared for W.", "limits": "There is no silicon channel, gate metal or fixed charge, and the layer was put at the interface by hand. The potentials have no explicit long-range electrostatics. PET-MAD's energies favour large dipoles more than r²SCAN's do, so it probably exaggerates differences between layers. The slab's free faces can set its gap. The melt's height is fixed by an assumed volume for each oxide, which the added thickness mostly repeats.", "note": "This is one small glass. Its step scatters from glass to glass by 0.6 to 1.2 V, depending on the layer, so only the mean of many is a prediction. A state's shares are as the DFT code divides it among the atoms, and another division would give other shares.", "zero_of_the_shifts": "The blank only adds HfO₂ to HfO₂, which should shift nothing, yet its vacuum step lies 0.26 ± 0.05 V from that of the stack with no layer, for an unknown cause. So the zero of these shifts is unsure by about that much, and those from the blank were mostly more negative than the measured ones.", "threshold_shift_of_all_cells_V": {"mean": -1.109, "standard_error": 0.077, "cells": 126, "mean_from_the_stack_with_no_layer": -0.844}, "r2SCAN": {"vacuum_step_hafnia_less_silica_eV": -0.636, "slab_gap_eV": 3.9, "highest_filled_state_shares": {"Si": 0.0, "O": 0.95, "Hf": 0.05, "Ba": 0.0, "W": 0.0}, "lowest_empty_state_shares": {"Si": 0.0, "O": 0.41, "Hf": 0.03, "Ba": 0.03, "W": 0.52}, "threshold_shift_V": -0.757, "largest_force_left_eV_per_angstrom": 0.031, "dopants": {"Ba": {"effective_coordination_number": 5.92, "oxygen_bond_angstrom": 2.718, "share_of_its_oxygens_on_Si": 0.25, "share_of_its_oxygens_on_Hf": 0.61}, "W": {"effective_coordination_number": 4.23, "oxygen_bond_angstrom": 1.807, "share_of_its_oxygens_on_Si": 0.0, "share_of_its_oxygens_on_Hf": 0.56}}, "Si_O_Si_bridges": 46, "oxygens_on_one_Si": 4, "O_O_bonds": 0}, "structure_from_the_learned_potentials": {"cell_angstrom": [10.5, 10.5, 30.0], "elements": "Si O O O O O O O O O Si Si O Si O O O O O Si O O Si Si Si O O Si O O O O O Si Si Si Si O O O Si O Si O O Si O Si O O O O O O O Si Si O O Si O Si Si O O Si O O O O O Si Hf Hf O Hf Hf O O O Hf O Hf O O O O O O O O O O O Hf Hf O O O O O O O O O O O Hf O O O Hf O Hf Hf O Hf O O Hf O Hf Hf O O Hf O O Hf O O Hf Hf O Hf O O O Hf O Hf O O Hf Ba O O W O Ba O O O Ba O O O O O W O Ba Ba Ba", "tags": "01001000000011111010000110011010001111010101011010101011001001100001111011121212221222222221112211222112122112121211121212221112211121211112122111111111111111111111", "positions_angstrom": [[1.001, 0.464, 6.275], [10.334, 9.063, 10.4], [0.733, 9.462, 5.649], [10.414, 1.648, 5.934], [2.568, 10.326, 12.132], [9.079, 9.995, 8.613], [3.467, 5.588, 7.488], [7.79, 6.24, 5.287], [2.524, 7.428, 5.662], [0.857, 7.606, 7.6], [3.625, 1.691, 6.739], [9.263, 5.832, 5.87], [8.999, 1.55, 12.635], [4.346, 7.861, 10.351], [6.742, 2.819, 12.406], [6.675, 5.438, 12.01], [8.753, 6.911, 11.215], [1.061, 4.887, 7.837], [2.814, 8.734, 14.181], [0.24, 6.236, 8.23], [2.949, 3.075, 7.226], [9.174, 3.035, 7.967], [0.988, 7.881, 5.998], [8.087, 5.441, 11.17], [2.96, 3.937, 11.211], [4.939, 6.402, 5.339], [7.831, 2.153, 5.909], [2.53, 1.02, 11.005], [0.471, 6.369, 9.844], [4.55, 7.909, 7.42], [4.093, 1.117, 10.41], [6.599, 3.22, 7.967], [0.977, 0.293, 7.881], [2.572, 4.368, 8.1], [8.322, 2.719, 11.826], [0.128, 10.253, 9.244], [1.716, 6.605, 10.87], [7.642, 9.177, 10.536], [10.41, 6.859, 5.278], [9.006, 9.07, 12.807], [3.802, 6.824, 6.454], [8.063, 2.375, 10.22], [9.294, 2.764, 6.343], [7.89, 4.878, 9.636], [5.089, 1.95, 6.071], [9.009, 8.544, 11.303], [2.955, 4.007, 9.6], [7.906, 3.385, 8.944], [2.055, 5.218, 11.656], [3.947, 0.714, 7.972], [5.456, 4.35, 14.186], [9.305, 6.053, 7.494], [1.146, 0.701, 10.188], [6.349, 5.993, 7.449], [2.995, 7.066, 9.958], [5.828, 4.17, 12.656], [7.565, 9.588, 8.943], [6.233, 4.165, 5.512], [1.619, 7.779, 11.994], [6.339, 5.727, 5.843], [6.504, 0.295, 8.717], [4.862, 0.286, 9.19], [2.79, 8.769, 12.614], [2.498, 0.951, 5.828], [7.126, 8.416, 7.924], [6.422, 2.822, 6.38], [9.533, 4.225, 5.618], [8.959, 4.24, 11.896], [5.613, 7.061, 9.74], [4.231, 8.168, 11.967], [4.499, 9.296, 9.656], [5.906, 7.376, 8.155], [3.645, 0.204, 19.397], [9.064, 8.295, 20.616], [10.416, 4.095, 16.367], [8.815, 7.038, 24.294], [5.27, 3.017, 20.494], [1.812, 8.292, 22.709], [3.416, 9.492, 21.004], [1.815, 0.318, 22.904], [3.564, 9.705, 23.193], [5.314, 8.293, 22.711], [3.187, 5.284, 18.525], [0.068, 5.888, 24.717], [3.564, 3.082, 24.664], [8.815, 5.566, 22.908], [0.064, 8.328, 24.666], [5.313, 3.042, 22.708], [7.06, 3.08, 24.664], [7.064, 8.331, 24.669], [3.566, 0.642, 24.718], [1.556, 4.274, 19.138], [3.55, 4.217, 21.062], [7.115, 10.197, 17.3], [3.565, 4.453, 23.193], [0.064, 9.703, 23.196], [1.796, 5.308, 14.522], [3.137, 6.849, 19.828], [0.065, 3.08, 24.662], [7.064, 0.641, 24.722], [1.815, 3.043, 22.708], [7.257, 9.326, 20.961], [0.027, 1.816, 20.59], [3.565, 5.891, 24.72], [3.312, 6.679, 17.042], [8.814, 8.293, 22.711], [5.316, 0.317, 22.904], [1.939, 8.177, 17.25], [8.621, 1.525, 18.954], [5.313, 5.567, 22.904], [1.639, 2.456, 14.667], [7.064, 9.703, 23.198], [0.205, 6.974, 20.83], [1.816, 7.038, 24.291], [1.886, 2.839, 20.59], [7.81, 2.421, 16.056], [7.054, 0.178, 19.403], [8.814, 0.316, 22.908], [6.966, 1.698, 20.794], [5.315, 1.788, 24.291], [4.919, 4.346, 18.835], [8.814, 1.789, 24.293], [5.314, 7.038, 24.294], [7.063, 5.892, 24.718], [2.003, 1.368, 19.058], [1.86, 8.147, 20.646], [5.408, 9.373, 18.884], [0.065, 0.641, 24.718], [1.816, 1.79, 24.291], [0.747, 6.732, 18.091], [7.001, 4.251, 21.035], [9.218, 2.627, 17.259], [7.063, 4.454, 23.193], [0.159, 9.561, 21.05], [0.066, 4.454, 23.192], [5.298, 0.283, 15.489], [3.672, 1.716, 20.819], [3.567, 9.704, 17.274], [10.293, 5.528, 19.436], [1.817, 5.568, 22.901], [8.675, 2.925, 20.585], [3.56, 8.332, 24.663], [8.814, 3.042, 22.709], [0.119, 0.423, 19.109], [6.98, 0.132, 13.282], [1.626, 9.301, 18.948], [5.887, 8.066, 16.072], [1.537, 3.946, 15.576], [5.301, 1.422, 18.878], [8.806, 7.936, 16.954], [0.519, 8.755, 16.108], [4.454, 4.102, 11.768], [8.55, 6.78, 19.397], [5.701, 6.978, 20.45], [10.392, 4.284, 21.097], [2.332, 2.5, 11.658], [9.007, 4.031, 18.828], [10.473, 1.09, 17.196], [9.037, 9.51, 19.005], [5.429, 9.598, 16.828], [2.923, 3.986, 16.746], [4.16, 6.519, 14.602], [0.484, 0.087, 14.277], [5.413, 2.847, 16.408]]}, "structure_after_r2SCAN": {"cell_angstrom": [10.5, 10.5, 30.0], "elements": "Si O O O O O O O O O Si Si O Si O O O O O Si O O Si Si Si O O Si O O O O O Si Si Si Si O O O Si O Si O O Si O Si O O O O O O O Si Si O O Si O Si Si O O Si O O O O O Si Hf Hf O Hf Hf O O O Hf O Hf O O O O O O O O O O O Hf Hf O O O O O O O O O O O Hf O O O Hf O Hf Hf O Hf O O Hf O Hf Hf O O Hf O O Hf O O Hf Hf O Hf O O O Hf O Hf O O Hf Ba O O W O Ba O O O Ba O O O O O W O Ba Ba Ba", "tags": "01001000000011111010000110011010001111010101011010101011001001100001111011121212221222222221112211222112122112121211121212221112211121211112122111111111111111111111", "positions_angstrom": [[1.001, 0.464, 6.275], [10.271, 9.095, 10.45], [0.733, 9.462, 5.649], [10.414, 1.648, 5.934], [2.614, 10.315, 12.146], [9.079, 9.995, 8.613], [3.467, 5.588, 7.488], [7.79, 6.24, 5.287], [2.524, 7.428, 5.662], [0.857, 7.606, 7.6], [3.625, 1.691, 6.739], [9.263, 5.832, 5.87], [9.019, 1.549, 12.6], [4.329, 7.859, 10.336], [6.734, 2.809, 12.344], [6.668, 5.428, 11.986], [8.74, 6.898, 11.192], [1.061, 4.887, 7.837], [2.689, 8.596, 14.162], [0.24, 6.236, 8.23], [2.949, 3.075, 7.226], [9.174, 3.035, 7.967], [0.988, 7.881, 5.998], [8.081, 5.429, 11.156], [2.968, 3.932, 11.186], [4.939, 6.402, 5.339], [7.831, 2.153, 5.909], [2.556, 1.002, 11.013], [0.448, 6.368, 9.839], [4.55, 7.909, 7.42], [4.113, 1.12, 10.411], [6.599, 3.22, 7.967], [0.977, 0.293, 7.881], [2.572, 4.368, 8.1], [8.323, 2.7, 11.793], [0.12, 10.245, 9.26], [1.708, 6.62, 10.832], [7.588, 9.146, 10.508], [10.41, 6.859, 5.278], [8.855, 9.029, 12.812], [3.802, 6.824, 6.454], [8.072, 2.356, 10.191], [9.294, 2.764, 6.343], [7.888, 4.876, 9.62], [5.089, 1.95, 6.071], [8.922, 8.536, 11.306], [2.996, 4.01, 9.584], [7.906, 3.385, 8.944], [2.091, 5.24, 11.619], [3.947, 0.714, 7.972], [5.491, 4.33, 14.173], [9.305, 6.053, 7.494], [1.186, 0.646, 10.195], [6.349, 5.993, 7.449], [2.97, 7.088, 9.905], [5.853, 4.158, 12.642], [7.565, 9.588, 8.943], [6.233, 4.165, 5.512], [1.588, 7.793, 11.944], [6.339, 5.727, 5.843], [6.504, 0.295, 8.717], [4.869, 0.286, 9.19], [2.773, 8.747, 12.606], [2.498, 0.951, 5.828], [7.126, 8.416, 7.924], [6.422, 2.822, 6.38], [9.533, 4.225, 5.618], [8.947, 4.225, 11.87], [5.597, 7.055, 9.732], [4.191, 8.117, 11.954], [4.491, 9.298, 9.653], [5.906, 7.376, 8.155], [3.132, -0.086, 18.925], [8.531, 7.989, 20.108], [9.894, 3.69, 15.888], [8.273, 6.748, 23.796], [4.758, 2.707, 20.023], [1.27, 8.002, 22.211], [2.872, 9.211, 20.512], [1.273, 0.027, 22.406], [3.022, 9.414, 22.695], [4.772, 8.002, 22.213], [2.691, 4.958, 18.178], [-0.474, 5.598, 24.219], [3.022, 2.791, 24.166], [8.273, 5.275, 22.41], [-0.478, 8.038, 24.168], [4.771, 2.751, 22.21], [6.518, 2.79, 24.166], [6.522, 8.04, 24.171], [3.024, 0.351, 24.22], [1.013, 3.956, 18.666], [3.0, 3.946, 20.522], [6.591, 9.889, 16.804], [3.023, 4.163, 22.695], [-0.478, 9.412, 22.698], [1.266, 5.109, 14.221], [2.602, 6.568, 19.403], [-0.477, 2.789, 24.164], [6.522, 0.35, 24.224], [1.273, 2.752, 22.21], [6.732, 9.027, 20.465], [-0.512, 1.513, 20.103], [3.023, 5.6, 24.222], [2.87, 6.353, 16.691], [8.272, 8.002, 22.213], [4.774, 0.026, 22.406], [1.459, 7.833, 16.792], [8.112, 1.207, 18.461], [4.771, 5.277, 22.406], [1.386, 2.265, 14.244], [6.522, 9.413, 22.7], [-0.327, 6.679, 20.291], [1.274, 6.747, 23.793], [1.343, 2.521, 20.102], [7.303, 1.951, 15.514], [6.546, -0.141, 18.913], [8.272, 0.026, 22.41], [6.45, 1.395, 20.294], [4.773, 1.498, 23.793], [4.454, 4.041, 18.385], [8.272, 1.498, 23.795], [4.772, 6.748, 23.796], [6.521, 5.601, 24.22], [1.463, 1.037, 18.586], [1.317, 7.865, 20.17], [4.907, 9.078, 18.41], [-0.477, 0.35, 24.22], [1.274, 1.499, 23.793], [0.206, 6.378, 17.552], [6.473, 3.958, 20.543], [8.683, 2.262, 16.758], [6.521, 4.164, 22.695], [-0.389, 9.275, 20.554], [-0.476, 4.163, 22.694], [4.735, 0.094, 15.112], [3.138, 1.436, 20.334], [3.03, 9.436, 16.892], [9.738, 5.225, 18.919], [1.275, 5.277, 22.403], [8.146, 2.637, 20.086], [3.018, 8.041, 24.165], [8.272, 2.752, 22.211], [-0.411, 0.099, 18.641], [6.946, 0.276, 13.521], [1.04, 8.959, 18.454], [5.354, 7.814, 15.586], [1.07, 3.686, 15.201], [4.784, 1.126, 18.402], [8.319, 7.6, 16.385], [0.063, 8.395, 15.633], [4.431, 4.108, 11.815], [8.0, 6.473, 18.897], [5.205, 6.683, 19.952], [9.82, 3.997, 20.59], [2.335, 2.501, 11.611], [8.458, 3.71, 18.297], [9.966, 0.763, 16.69], [8.504, 9.19, 18.493], [4.875, 9.326, 16.366], [2.448, 3.722, 16.376], [3.697, 6.154, 14.275], [0.289, -0.119, 14.058], [4.905, 2.616, 16.095]]}, "run_times": ["melt and quench of 2 cells with the learned potential PET-MAD, 64 runs (164 atoms): 1,806 to 5,911 s each on 4 vCPUs (AMD EPYC, Intel Xeon).", "r²SCAN relaxation, 127 runs (164 atoms): 127 to 850 s each on 16 vCPUs (AMD EPYC, Intel Xeon).", "HSE06 single point, 4 runs (164 atoms): 457 to 719 s each on 16 vCPUs (AMD EPYC)."]}